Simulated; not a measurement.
{"formula": "LaFeN3", "space_group": "P-1", "property": "relaxed structure and formation energy", "method": {"name": "r²SCAN", "program": "dft", "known_error": "On magnetic metals in our tests, it missed measured formation enthalpies by 0.08 eV per atom and volumes by 2% on average. Its competing phases and elements may have used any of our builds. Put on one zero, their energies agreed within 0.13 meV per atom in nine of ten, but about one magnetic run in fifty ended in another state."}, "notes": ["A learned potential took the relaxation's first steps, and DFT finished it. No distortion of lower symmetry was looked for, except any that an order of spins or orbitals brings, so the crystal may be unstable against one.", "The hull is built from a list of measured and predicted phases of these elements, in the same method. Most of those were relaxed by a learned potential and then loosely by DFT, which in a few left the potential's cell as it was.", "In our tests the cohesive energies of 22 transition metals missed by 0.4 eV per atom on average, and a compound carries its elements' errors in proportion.", "A label such as N1 counts that element's sites, in the structure's order.", "r²SCAN can give a metal moments that are too large, or that the real one lacks, and can choose the wrong order."], "caution": "Some of these results are doubtful; see the notes after them.", "structure": {"cell": {"a": 4.065, "b": 5.432, "c": 6.404, "alpha": 72.73, "beta": 82.2, "gamma": 79.83}, "sites": [["La", "2i", 0.2243, 0.1717, 0.2332], ["Fe", "2i", 0.3606, 0.3914, 0.6682], ["N", "2i", 0.0026, 0.2925, 0.8445], ["N", "2i", 0.3, 0.7291, 0.0871], ["N", "2i", 0.3612, 0.7465, 0.5422]], "relaxed_in": "r²SCAN", "before_relaxation": {"source": "a guess, made by putting other elements into another crystal's structure, and relaxing or resizing it with learned potentials", "space_group": "C2/m", "cell": {"a": 10.997, "b": 4.142, "c": 7.005, "beta": 120.31}, "sites": [["La", "4i", 0.2266, 0, 0.2582], ["Fe", "4i", 0.0397, 0, 0.6914], ["N", "4i", 0.1522, 0, 0.5468], ["N", "8j", 0.082, 0.3493, 0.8792]]}}, "values": {"formation_energy_eV_per_atom": -0.665, "energy_above_hull_meV_per_atom": 150, "cohesive_energy_eV_per_atom": 5.26, "band_gap_eV": 0.0, "states_at_fermi_level_per_eV_per_atom": 0.07, "unenhanced_sommerfeld_coefficient_mJ_per_K2_per_mol_of_atoms": 0.17, "density_g_per_cm3": 5.94, "volume_Å3_per_atom": 13.24, "magnetic_order": "antiferromagnetic", "kind_of_order_is_decided_in_this_method": true, "net_moment_μB_per_formula_unit": 0.0, "dimensions_of_bonding": 3, "is_polar": false, "nearest_neighbours_Å": {"N–N": 1.26, "Fe–N": 1.78, "La–N": 2.53}, "neighbours": {"La": "10 N at 2.53 to 3.03 Å, 5 Fe at 3.15 to 3.48 Å and 1 La at 3.77 Å", "Fe": "4 N (3 at 1.78 to 1.88 and 1 at 2.11 Å), 1 Fe at 2.37 Å and 5 La at 3.15 to 3.48 Å", "N1": "1 N at 1.26 Å, 1 Fe at 1.78 Å (N–N–Fe 160°) and 3 La (1 at 2.62, 1 at 2.81 and 1 at 3.02 Å)", "N2": "1 N at 1.26 Å, 1 Fe at 2.11 Å (N–N–Fe 115°) and 4 La at 2.62 to 3.03 Å", "N3": "2 Fe at 1.86 and 1.88 Å (79° apart) and 3 La (1 at 2.53, 1 at 2.59 and 1 at 2.65 Å)"}, "lowest_mixture_of_other_formulas": [{"formula": "LaFeN2", "space_group": "P3_121", "share_of_atoms": 0.8, "formation_energy_eV_per_atom": -1.015, "structure_is_from": "Alexandria"}, {"formula": "N2", "space_group": "Pa-3", "share_of_atoms": 0.2, "formation_energy_eV_per_atom": -0.016, "structure_is_from": "the Materials Project"}], "energy_above_that_mixture_meV_per_atom": 150}, "notes_on_the_results": {"notes": ["The states at the Fermi level are averaged over about 0.1 eV. Its bands overlap so little that this average may be what gives it most of them, so they and the Sommerfeld coefficient are only rough.", "The crystal's relaxation began in space group C2/m with 10 atoms in the primitive cell, and didn't keep that symmetry.", "Through its 10 N, La shares faces with 2 La, edges with 8 La and 4 Fe, and corners with 5 Fe. Through its 4 N, Fe shares edges with 4 La and 1 Fe, and corners with 5 La.", "The formation energy is relative to double hcp La, ferromagnetic bcc Fe and N₂ molecules.", "Another structure of this formula, one built by analogy with a form of LaMnN₃, in space group C2/m, lies 15 meV per atom above the crystal.", "The pattern of the opposed spins is in doubt, since the order that was lowest in rougher runs seems to lack a change of structure by which the ground state gained.", "Against the structure on which the magnetic orders were first compared, the lowest one's relaxation strains the crystal by up to 13.3% and shifts atoms by up to 0.45 Å.", "Any gap is under 0.05 eV, as the valence and conduction bands touch or nearly do. They are at most 0.04 eV apart.", "Its bands, in r²SCAN, touch or overlap only slightly, and that functional can close a real gap."]}, "run_times": {"relaxation_and_ground_state": ["The learned potential PET-OMat, first guess at the structure, which DFT may not use (10 atoms): 9 s on 4 vCPUs (Intel Xeon).", "r²SCAN single point, 2 runs (10 atoms): 11 s (72 k-points, spin-polarised) and 12 s (360 k-points, light settings) on 4 vCPUs (AMD EPYC).", "r²SCAN single point, 38 runs (spin-polarised): from 9 s (10 atoms, 300 k-points, light settings) to 48 s (20 atoms, 324 k-points) on 16 vCPUs (AMD EPYC), summing to 11 min.", "r²SCAN relaxation, 12 runs: from 17 s (10 atoms, 288 k-points, 10 steps) to 91 s (20 atoms, 175 k-points, spin-polarised, 15 steps) on 16 vCPUs (AMD EPYC), summing to 7.8 min.", "r²SCAN single point with band energies, 3 runs (20 atoms, 324 k-points, spin-polarised): from 34 s (bands at 45 k-points) to 60 s (bands at 389 k-points) on 16 vCPUs (AMD EPYC), summing to 2.3 min.", "Together these used 5.6 vCPU-hours."]}}